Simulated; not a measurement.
{"formula": "Al2Te5", "space_group": "I4/m", "property": "Seebeck coefficient against doping and temperature", "of": {"carriers": "electrons"}, "method": {"name": "Boltzmann equation at a constant relaxation time, on HSE06's bands with spin–orbit coupling, as our own script fitted them to its levels and r²SCAN's", "program": "The DFT code and BoltzTraP2 26.3.1", "known_error": "In our only tests with gaps over 1 eV in r²SCAN, on three oxides and TiCoSb, whose gaps reach 2.2 eV, it fell short of all 14 measured coefficients, typically by a third."}, "notes": ["BoltzTraP2 interpolated the bands from 443 k-points that symmetry leaves distinct, and misses further points near the edges by about 1 meV.", "Each mass is that of one parabolic band with as many electrons and the same conductivity or Seebeck coefficient.", "The values without an axis are for grains of all orientations side by side.", "While one sign of carrier conducts, the coefficient depends on how the relaxation time changes with energy, and not on its length. The second set of values has scattering in proportion to the density of states, which in doped crystals missed measurements by more, nearly always falling short, and sometimes had the wrong sign.", "Doping only moves the Fermi level in the static crystal's bands, which is crude at 10²¹ per cm³. Phonon drag and polarons are left out, and whether the crystal can be so doped or so heated isn't calculated.", "The remaining notes are on the crystal's structure and ground state.", "The gap in r²SCAN+rVV10 is typically 20 to 30% too narrow, by our tests.", "With spin–orbit coupling a gap in r²SCAN+rVV10 is usually too narrow, so it needn't be nearer the real one than the gap without."], "caution": "Some of these results are doubtful; see the notes after them.", "values": {"net_doping_per_cm3": [1e+18, 1e+19, 1e+20, 1e+21], "seebeck_coefficient_microvolt_per_K": {"300 K": [-421, -236, -115, -62], "600 K": [-577, -384, -219, -106], "900 K": [-672, -475, -290, -136]}, "seebeck_coefficient_with_scattering_by_density_of_states_microvolt_per_K": {"300 K": [-334, -152, -42, -14], "600 K": [-454, -260, -103, -27], "900 K": [-536, -340, -162, -51]}, "seebeck_coefficient_by_axis_microvolt_per_K": {"a": {"300 K": [-417, -233, -119, -68], "600 K": [-586, -393, -231, -115], "900 K": [-686, -490, -304, -145]}, "c": {"300 K": [-429, -242, -106, -35], "600 K": [-555, -360, -186, -64], "900 K": [-627, -430, -242, -89]}}, "conductivity_over_relaxation_time_1e18_per_ohm_m_s": {"300 K": [0.048, 0.46, 3.9, 38], "600 K": [0.041, 0.4, 3.9, 36], "900 K": [0.037, 0.37, 3.6, 32]}, "conductivity_over_relaxation_time_by_axis_1e18_per_ohm_m_s": {"a": {"300 K": [0.051, 0.48, 4.1, 47], "600 K": [0.044, 0.44, 4.2, 44], "900 K": [0.042, 0.42, 4.2, 40]}, "c": {"300 K": [0.042, 0.41, 3.6, 21], "600 K": [0.035, 0.34, 3.1, 18], "900 K": [0.027, 0.27, 2.5, 16]}}, "undoped_seebeck_coefficient_microvolt_per_K": {"900 K": 49}, "undoped_seebeck_coefficient_with_scattering_by_density_of_states_microvolt_per_K": {"900 K": -606}, "undoped_seebeck_coefficient_by_axis_microvolt_per_K": {"a": {"900 K": 146}, "c": {"900 K": -458}}, "undoped_conductivity_over_relaxation_time_1e18_per_ohm_m_s": {"900 K": 0.00077}, "undoped_conductivity_over_relaxation_time_by_axis_1e18_per_ohm_m_s": {"a": {"900 K": 0.00097}, "c": {"900 K": 0.00037}}, "undoped_carriers_of_each_sign_per_cm3": {"900 K": 1e+16}, "fermi_level_above_the_conduction_band_bottom_eV": {"300 K": [-0.06, 0.01, 0.11, 0.32], "600 K": [-0.19, -0.07, 0.07, 0.29], "900 K": [-0.36, -0.18, 0.01, 0.26]}, "conductivity_mass_in_electron_masses": {"300 K": [0.59, 0.61, 0.72, 0.73], "600 K": [0.69, 0.7, 0.73, 0.79], "900 K": [0.76, 0.76, 0.78, 0.88]}, "seebeck_mass_in_electron_masses": {"300 K": [0.57, 0.61, 0.92, 2.1], "600 K": [0.96, 0.99, 1.2, 1.9], "900 K": [1.3, 1.3, 1.5, 1.8]}, "highest_power_factor_over_relaxation_time_1e10_W_per_m_K2_s": {"300 K": 15, "600 K": 40, "900 K": 60}, "doping_at_that_power_factor_per_cm3": {"300 K": 1e+21, "600 K": 1e+21, "900 K": 9e+20}, "seebeck_coefficient_at_that_power_factor_microvolt_per_K": {"300 K": -62, "600 K": -106, "900 K": -144}, "with_a_coefficient_of_at_least_100_microvolt_per_K": {"highest_power_factor_over_relaxation_time_1e10_W_per_m_K2_s": {"300 K": 6.2}, "doping_at_that_power_factor_per_cm3": {"300 K": 2e+20}, "seebeck_coefficient_at_that_power_factor_microvolt_per_K": {"300 K": -101}}, "gap_of_these_bands_eV": 1.58}, "structure": {"cell": {"a": 8.051, "c": 6.874}, "sites": [["Al", "4d", 0, 0.5, 0.25], ["Te", "2a", 0, 0, 0], ["Te", "8h", 0.1827, 0.3299, 0]], "relaxed_in": "r²SCAN+rVV10", "starting_structure": "a calculated one from the Alexandria database"}, "ground_state": {"method": "r²SCAN+rVV10", "program": "dft", "energy_above_hull_meV_per_atom": 0, "magnetic_order": "none"}, "notes_on_the_results": {"notes": ["The bands are r²SCAN's, corrected by a fit to HSE06's own levels at 50 k-points. Near the edges the fit misses a point that is left out of it by about 10 meV, on average.", "The bands have a gap of 1.58 eV, against a gap of 1.31 eV in r²SCAN with spin–orbit coupling.", "Within 0.3 eV of their bottom, the conduction bands have minima at the zone-boundary point k = (1, 0, 0) (one valley) and at the zone-boundary point k = (1, 0, 0) (one valley, 0.27 eV higher). Here k is in the reciprocal axes of the conventional cell. Valleys with a barrier of under 15 meV between them count as one.", "The undoped values hang on the gap, and the coefficient above all on the assumption that electrons and holes have the same relaxation time. At 900 K the two sets disagree even in its sign, so the bands alone don't settle it. At 900 K they hold only for a perfect crystal, since a real one's defects can outnumber so few carriers. At 900 K the coefficient can be tens of μV/K off, since the sums count no state over 18 kT from the Fermi level. At 300 and 600 K the gap is too wide for the sums to give them.", "The highest power factor is sought among the dopings of 10¹⁷ to 10²¹ per cm³ that give the coefficient the carriers' own sign, and leave the Fermi level within 0.5 eV of the gap. At 300 and 600 K it is still rising at one of those limits. At 300 K its coefficient is under 100 μV/K in size, so the carriers' own conduction of heat would leave a poor thermoelectric."]}, "run_times": {"this_property": ["r²SCAN single point, 2 runs (7 atoms): 4 s (45 k-points) and 8 s (192 k-points) on 4 vCPUs (AMD EPYC).", "r²SCAN single point with band energies, 4 runs (7 atoms, 45 k-points): from 6 s (bands at 14 k-points) to 11 s (bands at 39 k-points) on 4 vCPUs (AMD EPYC), summing to 35 s.", "r²SCAN+SOC single point with band energies, 6 runs (7 atoms, 45 k-points): from 7 s (bands at 32 k-points) to 24 s (bands at 94 k-points) on 16 vCPUs, summing to 92 s.", "r²SCAN+SOC single point with band energies (7 atoms, 45 k-points, bands at 6 k-points): 13 s on 4 vCPUs (Intel Xeon).", "Gaussian-process model of a hybrid's correction to the bands, 4 runs: 1 to 2 s each on 4 vCPUs, summing to 5 s.", "HSE06+SOC single point with band energies, 3 runs (7 atoms, 3×3×3 k-mesh, light settings): from 53 s (bands at 13 k-points) to 61 s (bands at 18 k-points) on 16 vCPUs (AMD EPYC), summing to 2.8 min.", "BoltzTraP2, band interpolation and Boltzmann transport (7 atoms, 7 bands, 443 irreducible k-points): 5 s on 4 vCPUs (Intel Xeon).", "BoltzTraP2, band interpolation and search for valleys (7 atoms, 7 bands, 443 irreducible k-points): 3 s on 4 vCPUs (Intel Xeon).", "Together these used 74 vCPU-minutes."]}}